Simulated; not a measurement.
{"material": "amorphous Si₆₄B₂₉Al₇ oxynitride with 64% N", "nominal_atomic_percent": {"Al": 2.94, "B": 12.19, "N": 37.1, "O": 20.87, "Si": 26.9}, "how_its_cells_were_made": "The learned potential PET-MAD-S 1.6 cooled 6 melts of about 100 atoms (starting temperature 3800 to 4200 K) at 110 to 120 K/ps, with its pressure corrected to DFT's, to 45% of their starting temperature, and then to 300 K in a few ps. VASP, in r²SCAN+rVV10 without spin, then relaxed each glass's atoms and volume at 0 K. Springs kept the hot anions from pairing. So fast a quench leaves more disorder than a real glass has, and the composition may really crystallise or unmix.", "cell": "Number 5 of 6. One cell's values scatter about the glass's.", "atoms_in_the_cell": {"Al": 3, "B": 12, "N": 37, "O": 21, "Si": 27}, "structure": {"method": "A learned potential's quench, last relaxed in r²SCAN+rVV10 by our DFT code.", "cubic_cell_side_angstrom": 10.405, "positions_angstrom": {"Al": [[6.28, 2.99, 1.85], [1.01, 0.31, 6.23], [0.9, 2.25, 1.25]], "B": [[5.8, 8.53, 0.68], [7.78, 0.84, 3.09], [8.56, 0.36, 9.48], [1.15, 6.58, 8.51], [1.79, 0.12, 2.84], [7.69, 4.83, 3.18], [3.29, 1.31, 5.57], [7.73, 2.32, 8.02], [5.07, 9.16, 2.87], [8.66, 1.67, 1.13], [4.43, 7.7, 4.68], [8.1, 7.46, 0.38]], "N": [[4.03, 5.1, 3.77], [9.57, 2.78, 1.07], [1.93, 6.61, 9.76], [0.95, 8.89, 6.38], [9.45, 8.04, 0.55], [5.08, 4.12, 6.3], [0.72, 0.99, 2.54], [9.19, 5.02, 3.24], [5.07, 7.63, 10.15], [0.23, 7.0, 4.97], [8.78, 9.56, 8.7], [3.13, 7.79, 5.32], [7.61, 6.38, 9.98], [10.06, 7.07, 8.29], [4.73, 1.28, 5.97], [3.07, 8.68, 8.33], [3.43, 0.43, 9.91], [9.96, 0.7, 5.17], [7.35, 1.31, 4.42], [7.19, 8.36, 1.0], [5.19, 9.56, 1.47], [8.65, 10.0, 2.97], [6.8, 4.82, 4.23], [8.71, 2.43, 6.93], [4.64, 2.53, 0.94], [4.56, 7.82, 3.21], [7.06, 5.94, 7.34], [3.11, 0.55, 2.34], [1.93, 2.64, 10.2], [1.54, 0.92, 7.88], [5.07, 2.54, 3.55], [7.47, 1.61, 1.95], [1.19, 9.31, 3.5], [3.6, 2.77, 8.36], [7.46, 4.42, 1.75], [8.97, 0.39, 0.43], [2.48, 5.91, 2.05]], "O": [[10.4, 5.23, 0.85], [2.44, 3.14, 2.54], [2.48, 0.35, 5.21], [5.62, 7.52, 5.35], [7.85, 1.45, 9.05], [7.51, 0.22, 6.64], [0.93, 9.4, 9.57], [9.69, 4.79, 5.95], [1.23, 4.63, 4.23], [5.19, 5.7, 1.33], [1.84, 6.45, 7.36], [2.82, 2.61, 5.83], [4.44, 6.75, 7.43], [0.84, 3.52, 7.67], [8.59, 8.2, 6.39], [5.39, 4.98, 9.16], [5.3, 10.05, 3.89], [6.4, 8.54, 7.68], [6.67, 3.15, 8.12], [9.07, 4.55, 8.47], [2.84, 8.62, 0.73]], "Si": [[4.18, 2.76, 6.77], [1.82, 2.51, 8.46], [4.22, 6.28, 2.5], [8.46, 1.21, 5.72], [3.05, 7.55, 7.03], [5.93, 7.2, 6.91], [3.65, 10.05, 0.99], [1.5, 8.26, 4.83], [7.8, 9.25, 7.35], [5.33, 4.23, 4.53], [3.63, 2.18, 10.0], [9.16, 4.32, 1.65], [2.48, 4.63, 3.27], [3.36, 7.82, 9.81], [2.23, 10.12, 8.84], [5.85, 6.08, 10.26], [6.03, 4.57, 7.67], [5.65, 1.13, 4.54], [10.19, 0.02, 3.6], [8.38, 5.99, 8.49], [1.39, 5.98, 0.81], [8.57, 9.4, 1.37], [3.8, 2.15, 2.39], [9.98, 8.58, 9.42], [9.73, 3.77, 7.17], [10.14, 7.74, 6.45], [10.23, 5.39, 4.53]]}}, "density": {"method": "The volume that VASP's r²SCAN+rVV10 gave after the learned potential's quench.", "known_error": "It was 4% from the measured density (root mean square) in 45 oxide glasses and dense films.", "g_per_cm3": 2.69}, "thermal_conductivity": {"method": "Calculated by the harmonic theory of Allen and Feldman, in r²SCAN+rVV10 without spin, by our plane-wave PAW DFT code. That relaxed the cell's atoms again at its volume, to 0.003 eV/Å, and found its force constants by perturbation theory, at 500 eV and Γ. They were interpolated to 4×4×4 wavevectors, with the long-ranged forces of the Born charges. A mode's diffusivity sums its couplings to the others by the heat flux, and we gave that sum's delta function a Gaussian's standard deviation of 1.9 meV, which is four spacings of the lower half of the modes. The modes have Bose–Einstein statistics, and the structure is frozen at every temperature. Anharmonicity, the long free paths of sound waves, any electrons' heat and a film's interfaces are left out.", "known_error": "It usually reads low, and it failed its check on films. For about 55 bulk oxide glasses at room temperature, it gave a median 0.8 of the measured value, and 0.65 to 1.1 for eight in ten. About a quarter of those were measured as diffusivities, which we multiplied by our own heat capacities. For 19 oxide and nitride films the median was 0.8 too, but that range was 0.5 to 1.6, and it predicted the changes between one laboratory's films no better than assuming none. In–Zn and In–Ga–Zn oxides read 0.45 to 0.75, and no oxide of Hf or Zr could be checked. Other temperatures are nearly unchecked, and the cold values can be much lower still, as Si₃N₄'s was at 100 K.", "at_300_k_w_per_m_k": 1.12, "along_x_y_and_z_at_300_k_w_per_m_k": [1.19, 0.963, 1.22], "by_temperature_w_per_m_k": {"100 K": 0.444, "150 K": 0.688, "200 K": 0.875, "250 K": 1.02, "300 K": 1.12, "400 K": 1.27, "500 K": 1.37, "600 K": 1.43}}, "dielectric_response": {"method": "Perturbation theory in r²SCAN+rVV10 by our DFT code, on a shifted 2×2×2 mesh, with the ions' part from the harmonic modes at Γ. One soft mode can dominate that part in a cell.", "known_error": "These weren't themselves checked against measurements. In 356 oxide cells both constants were a median 2% above those of a method in VASP, whose static constant erred by about 25% against measured oxides. That one was 1.6 to 1.8 times too high for five of nine films with much La or Zr, and only 0.4 to 0.6 of the four highest measured constants, those of Nb₂O₅, SrTa₂O₆, LaLuO₃ and a bismuth borate.", "electronic_dielectric_constant": 3.37, "static_dielectric_constant": 6.79, "mean_born_charges_e": {"Al": 2.75, "B": 2.04, "N": -2.19, "O": -1.88, "Si": 3.25}}, "run_times": ["r²SCAN+rVV10 relaxation, perturbation theory with a field and Allen–Feldman sums in our DFT code (100 atoms): 336 s on 16 vCPUs (AMD EPYC)."]}